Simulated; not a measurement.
{"formula": "Na2PbNpF8", "space_group": "Pmmm", "property": "magnetic ground state among collinear orders", "method": {"name": "r²SCAN", "program": "dft", "known_error": "On compounds of Ce, Yb and the actinides in our tests, it told rightly whether a magnet has a net moment or is an antiferromagnet in 29 of 41, and gave moments to 30 of 43 that have no magnetic order."}, "notes": ["The moments are spins alone, and a site's is that within a sphere whose radius is about 0.4 of its atom's shortest bond.", "The values with spin–orbit coupling rest on a further run, with no atom moved and the spins started along c. All the others leave it out. A small change in an actinide's spin doesn't show that the coupling matters little.", "A partly filled 5f shell has several states in r²SCAN, and a calculation can end in one that is up to 0.1 eV per atom above the lowest, with another gap and another ranking of the magnetic orders.", "The moments on neptunium are the spins alone, without the orbital moment, which opposes the spin and is usually as large or larger. The real moments on neptunium, and their order, may be quite different, or they may vanish.", "r²SCAN puts the filled 5f levels of neptunium too high and the empty ones too low, so the real gap may be much wider than r²SCAN's, as it was by 1.5 to 2 eV in our tests of three dioxides."], "caution": "Some of these results are doubtful; see the notes after them.", "structure": {"cell": {"a": 3.968, "b": 5.605, "c": 8.012}, "sites": [["Na", "2q", 0, 0, 0.2326], ["Pb", "1f", 0.5, 0.5, 0], ["Np", "1h", 0.5, 0.5, 0.5], ["F", "2m", 0, 0.2425, 0], ["F", "2n", 0, 0.2776, 0.5], ["F", "4v", 0.5, 0.2583, 0.2819]], "relaxed_in": "r²SCAN", "starting_structure": "a calculated one from the Alexandria database"}, "values": {"magnetic_order": "ferromagnetic", "kind_of_order_is_decided_in_this_method": false, "net_moment_μB_per_formula_unit": 3.0, "magnetisation_T": 0.2, "site_moments_μB": {"Np": 2.61}, "with_spin_orbit": {"sizes_of_spin_moments_μB": {"Np": 2.49}, "net_spin_moment_μB_per_formula_unit": 2.89}, "without_it_on_the_same_k_points": {"sizes_of_spin_moments_μB": {"Np": 2.61}, "net_spin_moment_μB_per_formula_unit": 3.0}, "list_of_orders": [{"order": "parallel spins", "energy_meV_per_magnetic_atom": 0}, {"order": "spins opposed in none of the Np–Np pairs at 3.97 Å, none at 5.61 Å and all at 8.01 Å", "energy_meV_per_magnetic_atom": 0.1}, {"order": "spins opposed in none of the Np–Np pairs at 3.97 Å, all at 5.61 Å and all at 8.01 Å", "energy_meV_per_magnetic_atom": 0.1}, {"order": "spins opposed in none of the Np–Np pairs at 3.97 Å, all at 5.61 Å and none at 8.01 Å", "energy_meV_per_magnetic_atom": 0.2}, {"order": "spins opposed in all of the Np–Np pairs at 3.97 Å, none at 5.61 Å and half at 8.01 Å", "energy_meV_per_magnetic_atom": 1.0}]}, "ground_state": {"method": "r²SCAN", "program": "dft", "energy_above_hull_meV_per_atom": 26}, "notes_on_the_results": {"notes": ["By their coarse meshes of k-points, the list's energies can be several meV off.", "The magnetic order is undecided, since the lowest states are too close to rank with confidence. One of them has opposed spins and no net moment, and the values are for another.", "This is the lowest state found from ten collinear starts. The list's distances and energies, per Np, are from rougher runs with fewer k-points, on the structure relaxed from parallel spins. With the full k-points, and relaxed only where that promised a gain, the best other state lies within 0.1 meV per Np of it. In the rougher runs, an opposed order at +1.1 meV per Np has a gap in r²SCAN that is 0.14 eV wider than parallel spins'. The list leaves out further states, from +1.1 up."]}}